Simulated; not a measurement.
{"formula": "Sc3ZrIn4", "space_group": "Pmma", "property": "a calculation that gave no result", "of": {"calculation": "a calculation of field gradients", "settings": {"element": "In", "spin_orbit": false}}, "method": {"name": "a calculation of field gradients, for the crystal as relaxed in r²SCAN", "program": "dft"}, "notes": ["The remaining notes are on the crystal's structure and ground state.", "r²SCAN can give a metal moments that are too large, or that the real one lacks, and can choose the wrong order."], "caution": "The crystal's structure or ground state is in some doubt; see the notes after the results.", "structure": {"cell": {"a": 10.276, "b": 6.425, "c": 5.392}, "sites": [["Sc", "2a", 0, 0, 0], ["Sc", "2e", 0.25, 0, 0.3467], ["Sc", "2f", 0.25, 0.5, 0.3503], ["Zr", "2b", 0, 0.5, 0], ["In", "4h", 0, 0.2491, 0.5], ["In", "4k", 0.25, 0.2488, 0.8521]], "relaxed_in": "r²SCAN", "starting_structure": "a calculated one from the Alexandria database"}, "ground_state": {"method": "r²SCAN", "program": "dft", "energy_above_hull_meV_per_atom": 37, "magnetic_order": "antiferromagnetic", "kind_of_order_is_decided_in_this_method": false}, "notes_on_the_results": {"notes": ["The electrons settled in another state when they were calculated again.", "The remaining notes are on the crystal's structure and ground state.", "The magnetic order is undecided, since the lowest states are too close to rank with confidence."]}, "run_times": {"this_calculation": ["r²SCAN single point with electric field gradients (32 atoms, 144 k-points, spin-polarised): 2.5 min on 32 vCPUs (AMD EPYC).", "r²SCAN single point with electric field gradients (32 atoms, 144 k-points, spin-polarised): 3.6 min on 16 vCPUs (AMD EPYC).", "Together these used 2.3 vCPU-hours."]}}